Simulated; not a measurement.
{"material": "amorphous Si₀.₈Ti₀.₂O₁.₂₂N₀.₅₂ on 4H-SiC", "family": "amorphous insulators on GaN and silicon carbide", "design": {"channel": "4H-SiC", "host": "Si", "guest": "Ti", "share": 0.2, "nitrogen": 0.3}, "what": "one periodic stack of amorphous Si₀.₈Ti₀.₂O₁.₂₂N₀.₅₂ and 4H-SiC(0001), with two interfaces", "formula": "Ti8C120H24N24O56Si152", "method": "Quenched from the melt with the learned potential PET-MAD, and partly relaxed in r²SCAN with the channel's inner planes held. The barriers use this stack's line-up, HSE06 edges for the channel, and dielectric-dependent PBE0 edges for the vibrating glass. The channel is two mirrored halves, whose backs are capped with hydrogen and face each other across a gap.", "check_against_measurements": {"summary": "Barriers for holes were compared with 18 photoemission values from three groups, mostly of simple oxides on GaN. A change of insulator within one group's values was 0.63 eV off, against 1.03 eV for predicting no change, but among the metal oxides alone it was hardly better than predicting no change. Barriers for electrons failed the same check (1.6 eV off, no better than no change), and oxynitrides, the interface's own dipole and the other properties are unchecked.", "properties": {"barrier for holes": {"bar": "missed, with an error in a change of 0.63 eV, where 0.5 was allowed and predicting no change gives 1.03", "least_change_taken_as_resolved": "0.65 eV"}}, "failed": {"barrier for electrons": "an error in a change of 1.63 eV, against a bar of 0.50 and 1.60 for predicting no change"}}, "known_limit": "Against 12 measured cases on GaN and SiC, ten of this method's conduction edges were within about 0.8 eV, as often high as low. MgO's was about 3 eV too low, and that of an oxide of Al and Ti 1.5 eV too high. So a change in the barrier for electrons between insulators was no better than predicting none.", "caveats": ["By our own rule, a cell is partly crystallised if its cations' strongest Bragg peak is over half a perfect crystal's. Glassy ones have 0.15 to 0.4 of it, and some lie between.", "The hybrid's gaps of these glasses can miss those of real films by about 2 eV either way. Silica's is 9.9 eV against a measured 8.9 (Afanas'ev and Stesmans, 2000), and MgO's barriers on GaN are 2.3 eV for holes and 0.1 for electrons, against a measured 1.2 and 2.8 (Supardan and colleagues, 2019)."], "against_photoemission": "This very pair wasn't compared. In the check's SiO₂ on 4H-SiC, the insulator's conduction edge over the channel's valence edge is 0.13 eV above one group's measured value, and the barrier for holes is 0.88 eV above one group's measured value. Nitrogen moves the valence edge, and this design may miss by another amount.", "quench_ps": 13.8, "partly_crystallised": false, "strongest_bragg_peak_of_the_cations": 0.224, "barriers_ev": {"electrons": 0.54, "holes": 1.765}, "r2scan_gap_at_one_k_point_ev": 0.307, "largest_force_left_ev_angstrom": 0.14, "structure_from_learned_potential": {"lattice_angstrom": [[9.228, 5.328, 0.0], [-9.228, 5.328, 0.0], [0.0, 0.0, 45.443]], "sites_fractional": [["Si", 0.0028, 0.5063, 0.6006], ["Si", 0.1723, 0.8373, 0.6025], ["Si", 0.0033, 0.0035, 0.6033], ["Si", 0.1674, 0.3427, 0.604], ["Si", 0.3399, 0.6712, 0.6018], ["Si", 0.3296, 0.1677, 0.6047], ["Si", 0.5118, 0.5045, 0.6018], ["Si", 0.6727, 0.8372, 0.6032], ["Si", 0.5006, 0.0023, 0.6008], ["Si", 0.6718, 0.3405, 0.605], ["Si", 0.8405, 0.6746, 0.6005], ["Si", 0.8328, 0.1733, 0.6031], ["C", 0.1719, 0.6716, 0.5884], ["C", 0.3342, 0.0046, 0.5888], ["C", 0.1669, 0.1733, 0.5905], ["C", 0.3396, 0.5031, 0.5904], ["C", 0.5056, 0.837, 0.5886], ["C", 0.5009, 0.3316, 0.5902], ["C", 0.672, 0.673, 0.5876], ["C", 0.8369, 0.0059, 0.5901], ["C", 0.6666, 0.1716, 0.5899], ["C", 0.8345, 0.5038, 0.5884], ["C", 0.0077, 0.84, 0.5888], ["C", 0.0013, 0.3369, 0.5882], ["Si", 0.1675, 0.6677, 0.5471], ["Si", 0.3331, 0.0011, 0.5475], ["Si", 0.1664, 0.168, 0.5482], ["Si", 0.3342, 0.5002, 0.5479], ["Si", 0.5011, 0.8336, 0.5473], ["Si", 0.5001, 0.3322, 0.5482], ["Si", 0.6673, 0.6678, 0.547], ["Si", 0.8341, 0.0012, 0.548], ["Si", 0.6667, 0.1682, 0.5478], ["Si", 0.8327, 0.4999, 0.5473], ["Si", 0.0016, 0.8346, 0.5473], ["Si", 0.0002, 0.3332, 0.5473], ["C", 0.1667, 0.5, 0.5339], ["C", 0.3333, 0.8333, 0.5339], ["C", 0.1667, 1.0, 0.5339], ["C", 0.3333, 0.3333, 0.5339], ["C", 0.5, 0.6667, 0.5339], ["C", 0.5, 0.1667, 0.5339], ["C", 0.6667, 0.5, 0.5339], ["C", 0.8333, 0.8333, 0.5339], ["C", 0.6667, 1.0, 0.5339], ["C", 0.8333, 0.3333, 0.5339], ["C", 0.0, 0.6667, 0.5339], ["C", 0.0, 0.1667, 0.5339], ["Si", 0.1667, 0.5, 0.4922], ["Si", 0.3333, 0.8333, 0.4922], ["Si", 0.1667, 1.0, 0.4922], ["Si", 0.3333, 0.3333, 0.4922], ["Si", 0.5, 0.6667, 0.4922], ["Si", 0.5, 0.1667, 0.4922], ["Si", 0.6667, 0.5, 0.4922], ["Si", 0.8333, 0.8333, 0.4922], ["Si", 0.6667, 1.0, 0.4922], ["Si", 0.8333, 0.3333, 0.4922], ["Si", 0.0, 0.6667, 0.4922], ["Si", 0.0, 0.1667, 0.4922], ["C", 0.1667, 0.6667, 0.4784], ["C", 0.3333, 0.0, 0.4784], ["C", 0.1667, 0.1667, 0.4784], ["C", 0.3333, 0.5, 0.4784], ["C", 0.5, 0.8333, 0.4784], ["C", 0.5, 0.3333, 0.4784], ["C", 0.6667, 0.6667, 0.4784], ["C", 0.8333, 0.0, 0.4784], ["C", 0.6667, 0.1667, 0.4784], ["C", 0.8333, 0.5, 0.4784], ["C", 0.0, 0.8333, 0.4784], ["C", 0.0, 0.3333, 0.4784], ["Si", 0.1667, 0.6667, 0.4368], ["Si", 0.3333, 0.0, 0.4368], ["Si", 0.1667, 0.1667, 0.4368], ["Si", 0.3333, 0.5, 0.4368], ["Si", 0.5, 0.8333, 0.4368], ["Si", 0.5, 0.3333, 0.4368], ["Si", 0.6667, 0.6667, 0.4368], ["Si", 0.8333, 0.0, 0.4368], ["Si", 0.6667, 0.1667, 0.4368], ["Si", 0.8333, 0.5, 0.4368], ["Si", 0.0, 0.8333, 0.4368], ["Si", 0.0, 0.3333, 0.4368], ["C", 1.0, 0.5, 0.4231], ["C", 0.1667, 0.8333, 0.4231], ["C", 0.0, 0.0, 0.4231], ["C", 0.1667, 0.3333, 0.4231], ["C", 0.3333, 0.6667, 0.4231], ["C", 0.3333, 0.1667, 0.4231], ["C", 0.5, 0.5, 0.4231], ["C", 0.6667, 0.8333, 0.4231], ["C", 0.5, 1.0, 0.4231], ["C", 0.6667, 0.3333, 0.4231], ["C", 0.8333, 0.6667, 0.4231], ["C", 0.8333, 0.1667, 0.4231], ["Si", 1.0, 0.5, 0.3814], ["Si", 0.1667, 0.8333, 0.3814], ["Si", 0.0, 0.0, 0.3814], ["Si", 0.1667, 0.3333, 0.3814], ["Si", 0.3333, 0.6667, 0.3814], ["Si", 0.3333, 0.1667, 0.3814], ["Si", 0.5, 0.5, 0.3814], ["Si", 0.6667, 0.8333, 0.3814], ["Si", 0.5, 1.0, 0.3814], ["Si", 0.6667, 0.3333, 0.3814], ["Si", 0.8333, 0.6667, 0.3814], ["Si", 0.8333, 0.1667, 0.3814], ["C", 0.1667, 0.6667, 0.3675], ["C", 0.3333, 0.0, 0.3675], ["C", 0.1667, 0.1667, 0.3675], ["C", 0.3333, 0.5, 0.3675], ["C", 0.5, 0.8333, 0.3675], ["C", 0.5, 0.3333, 0.3675], ["C", 0.6667, 0.6667, 0.3675], ["C", 0.8333, 0.0, 0.3675], ["C", 0.6667, 0.1667, 0.3675], ["C", 0.8333, 0.5, 0.3675], ["C", 0.0, 0.8333, 0.3675], ["C", 0.0, 0.3333, 0.3675], ["H", 0.1667, 0.6667, 0.344], ["H", 0.3333, 0.0, 0.344], ["H", 0.1667, 0.1667, 0.344], ["H", 0.3333, 0.5, 0.344], ["H", 0.5, 0.8333, 0.344], ["H", 0.5, 0.3333, 0.344], ["H", 0.6667, 0.6667, 0.344], ["H", 0.8333, 0.0, 0.344], ["H", 0.6667, 0.1667, 0.344], ["H", 0.8333, 0.5, 0.344], ["H", 0.0, 0.8333, 0.344], ["H", 0.0, 0.3333, 0.344], ["Si", 0.9915, 0.5028, 0.9983], ["Si", 0.1643, 0.8363, 0.0009], ["Si", 0.994, 0.0001, 0.999], ["Si", 0.1634, 0.3413, 0.9964], ["Si", 0.3308, 0.6689, 0.9996], ["Si", 0.3296, 0.1646, 0.9981], ["Si", 0.498, 0.4987, 0.9977], ["Si", 0.6639, 0.8329, 0.001], ["Si", 0.4976, 0.9983, 0.0024], ["Si", 0.6594, 0.3254, 0.9993], ["Si", 0.8316, 0.6688, 0.9996], ["Si", 0.8306, 0.1632, 0.0005], ["C", 0.1616, 0.665, 0.0135], ["C", 0.3317, 0.0023, 0.015], ["C", 0.1628, 0.1702, 0.0109], ["C", 0.331, 0.5012, 0.0121], ["C", 0.4974, 0.8307, 0.0149], ["C", 0.4961, 0.3308, 0.0127], ["C", 0.6644, 0.6659, 0.0131], ["C", 0.8311, 0.9991, 0.0151], ["C", 0.6658, 0.1652, 0.0143], ["C", 0.8257, 0.4981, 0.013], ["C", 0.997, 0.8358, 0.0136], ["C", 0.9963, 0.3362, 0.0119], ["Si", 0.1656, 0.6659, 0.0551], ["Si", 0.333, 0.0008, 0.0557], ["Si", 0.166, 0.1677, 0.0542], ["Si", 0.3327, 0.4999, 0.0545], ["Si", 0.4994, 0.8324, 0.0559], ["Si", 0.4992, 0.3327, 0.0547], ["Si", 0.6662, 0.6662, 0.055], ["Si", 0.8332, 0.9998, 0.0559], ["Si", 0.6667, 0.1666, 0.0557], ["Si", 0.8319, 0.4996, 0.055], ["Si", 0.9994, 0.8341, 0.0553], ["Si", 0.9999, 0.3343, 0.0546], ["C", 0.1667, 0.5, 0.0691], ["C", 0.3333, 0.8333, 0.0691], ["C", 0.1667, 1.0, 0.0691], ["C", 0.3333, 0.3333, 0.0691], ["C", 0.5, 0.6667, 0.0691], ["C", 0.5, 0.1667, 0.0691], ["C", 0.6667, 0.5, 0.0691], ["C", 0.8333, 0.8333, 0.0691], ["C", 0.6667, 1.0, 0.0691], ["C", 0.8333, 0.3333, 0.0691], ["C", 0.0, 0.6667, 0.0691], ["C", 0.0, 0.1667, 0.0691], ["Si", 0.1667, 0.5, 0.1108], ["Si", 0.3333, 0.8333, 0.1108], ["Si", 0.1667, 1.0, 0.1108], ["Si", 0.3333, 0.3333, 0.1108], ["Si", 0.5, 0.6667, 0.1108], ["Si", 0.5, 0.1667, 0.1108], ["Si", 0.6667, 0.5, 0.1108], ["Si", 0.8333, 0.8333, 0.1108], ["Si", 0.6667, 1.0, 0.1108], ["Si", 0.8333, 0.3333, 0.1108], ["Si", 0.0, 0.6667, 0.1108], ["Si", 0.0, 0.1667, 0.1108], ["C", 0.1667, 0.6667, 0.1247], ["C", 0.3333, 0.0, 0.1247], ["C", 0.1667, 0.1667, 0.1247], ["C", 0.3333, 0.5, 0.1247], ["C", 0.5, 0.8333, 0.1247], ["C", 0.5, 0.3333, 0.1247], ["C", 0.6667, 0.6667, 0.1247], ["C", 0.8333, 0.0, 0.1247], ["C", 0.6667, 0.1667, 0.1247], ["C", 0.8333, 0.5, 0.1247], ["C", 0.0, 0.8333, 0.1247], ["C", 0.0, 0.3333, 0.1247], ["Si", 0.1667, 0.6667, 0.1662], ["Si", 0.3333, 0.0, 0.1662], ["Si", 0.1667, 0.1667, 0.1662], ["Si", 0.3333, 0.5, 0.1662], ["Si", 0.5, 0.8333, 0.1662], ["Si", 0.5, 0.3333, 0.1662], ["Si", 0.6667, 0.6667, 0.1662], ["Si", 0.8333, 0.0, 0.1662], ["Si", 0.6667, 0.1667, 0.1662], ["Si", 0.8333, 0.5, 0.1662], ["Si", 0.0, 0.8333, 0.1662], ["Si", 0.0, 0.3333, 0.1662], ["C", 1.0, 0.5, 0.18], ["C", 0.1667, 0.8333, 0.18], ["C", 0.0, 0.0, 0.18], ["C", 0.1667, 0.3333, 0.18], ["C", 0.3333, 0.6667, 0.18], ["C", 0.3333, 0.1667, 0.18], ["C", 0.5, 0.5, 0.18], ["C", 0.6667, 0.8333, 0.18], ["C", 0.5, 1.0, 0.18], ["C", 0.6667, 0.3333, 0.18], ["C", 0.8333, 0.6667, 0.18], ["C", 0.8333, 0.1667, 0.18], ["Si", 1.0, 0.5, 0.2216], ["Si", 0.1667, 0.8333, 0.2216], ["Si", 0.0, 0.0, 0.2216], ["Si", 0.1667, 0.3333, 0.2216], ["Si", 0.3333, 0.6667, 0.2216], ["Si", 0.3333, 0.1667, 0.2216], ["Si", 0.5, 0.5, 0.2216], ["Si", 0.6667, 0.8333, 0.2216], ["Si", 0.5, 1.0, 0.2216], ["Si", 0.6667, 0.3333, 0.2216], ["Si", 0.8333, 0.6667, 0.2216], ["Si", 0.8333, 0.1667, 0.2216], ["C", 0.1667, 0.6667, 0.2355], ["C", 0.3333, 0.0, 0.2355], ["C", 0.1667, 0.1667, 0.2355], ["C", 0.3333, 0.5, 0.2355], ["C", 0.5, 0.8333, 0.2355], ["C", 0.5, 0.3333, 0.2355], ["C", 0.6667, 0.6667, 0.2355], ["C", 0.8333, 0.0, 0.2355], ["C", 0.6667, 0.1667, 0.2355], ["C", 0.8333, 0.5, 0.2355], ["C", 0.0, 0.8333, 0.2355], ["C", 0.0, 0.3333, 0.2355], ["H", 0.1667, 0.6667, 0.2591], ["H", 0.3333, 0.0, 0.2591], ["H", 0.1667, 0.1667, 0.2591], ["H", 0.3333, 0.5, 0.2591], ["H", 0.5, 0.8333, 0.2591], ["H", 0.5, 0.3333, 0.2591], ["H", 0.6667, 0.6667, 0.2591], ["H", 0.8333, 0.0, 0.2591], ["H", 0.6667, 0.1667, 0.2591], ["H", 0.8333, 0.5, 0.2591], ["H", 0.0, 0.8333, 0.2591], ["H", 0.0, 0.3333, 0.2591], ["N", 0.8407, 0.6797, 0.638], ["O", 0.8253, 0.1792, 0.7587], ["O", 0.011, 0.6785, 0.9147], ["O", 0.3297, 0.0742, 0.6973], ["O", 0.3779, 0.8705, 0.6874], ["O", 0.078, 0.2745, 0.7911], ["O", 0.3814, 0.9994, 0.8662], ["O", 0.8295, 0.1386, 0.9647], ["O", 0.5163, 0.8581, 0.8834], ["Ti", 0.5063, 0.4954, 0.9232], ["Si", 0.6769, 0.303, 0.9288], ["O", 0.0018, 0.9813, 0.6396], ["Ti", 0.7995, 0.6781, 0.7808], ["O", 0.1136, 0.5005, 0.9101], ["N", 0.7831, 0.9966, 0.7125], ["Si", 0.8173, 0.9911, 0.9503], ["O", 0.3214, 0.1531, 0.9623], ["Si", 0.6517, 0.8401, 0.8947], ["Si", 0.2718, 0.528, 0.6617], ["O", 0.486, 0.9791, 0.9669], ["N", 0.3022, 0.9937, 0.7725], ["O", 0.4651, 0.4522, 0.73], ["Si", 0.7029, 0.029, 0.7417], ["Si", 0.1973, 0.5816, 0.7648], ["Si", 0.468, 0.0535, 0.7033], ["O", 0.7032, 0.0384, 0.8211], ["N", 0.6927, 0.3679, 0.6444], ["N", 0.8246, 0.3582, 0.8211], ["O", 0.7388, 0.8337, 0.865], ["Si", 0.3311, 0.7219, 0.7097], ["O", 0.5077, 0.27, 0.7551], ["Si", 0.6781, 0.1829, 0.8229], ["N", 0.1676, 0.0515, 0.9017], ["O", 0.6479, 0.9038, 0.7691], ["Si", 0.4453, 0.5644, 0.8002], ["O", 0.7494, 0.4786, 0.9233], ["O", 0.157, 0.3695, 0.9607], ["N", 0.913, 0.3551, 0.6857], ["Si", 0.9597, 0.0487, 0.7118], ["N", 0.7803, 0.9938, 0.9131], ["O", 0.598, 0.6863, 0.9097], ["N", 0.1546, 0.3749, 0.6419], ["Si", 0.7461, 0.2633, 0.6654], ["O", 0.9828, 0.6109, 0.7118], ["O", 0.0317, 0.2333, 0.9115], ["Si", 0.4768, 0.1113, 0.766], ["N", 0.3096, 0.3988, 0.9083], ["O", 0.551, 0.509, 0.6365], ["N", 0.9488, 0.5259, 0.8635], ["Si", 0.0018, 0.2575, 0.7595], ["O", 0.6041, 0.1485, 0.6824], ["Si", 0.3684, 0.8683, 0.8863], ["O", 0.794, 0.8297, 0.8086], ["O", 0.3325, 0.6944, 0.9633], ["Si", 0.6661, 0.8888, 0.8042], ["O", 0.7236, 0.586, 0.8442], ["Ti", 0.2229, 0.2191, 0.8832], ["Ti", 0.8835, 0.7025, 0.718], ["Si", 0.696, 0.5294, 0.6538], ["O", 0.9674, 0.5104, 0.9621], ["N", 0.5809, 0.545, 0.7843], ["O", 0.2255, 0.7223, 0.8745], ["O", 0.7403, 0.541, 0.7455], ["Si", 0.9911, 0.3563, 0.6521], ["O", 0.3373, 0.5735, 0.7752], ["Si", 0.6948, 0.7219, 0.8386], ["O", 0.0045, 0.5036, 0.6364], ["O", 0.6804, 0.8491, 0.9649], ["N", 0.1984, 0.573, 0.6911], ["N", 0.0663, 0.4353, 0.7451], ["Si", 0.8405, 0.5263, 0.835], ["O", 0.2967, 0.1492, 0.6404], ["Si", 0.9016, 0.5925, 0.9418], ["O", 0.6945, 0.8406, 0.6391], ["Ti", 0.8341, 0.8255, 0.6615], ["O", 0.1621, 0.6787, 0.7894], ["O", 0.5744, 0.1476, 0.7949], ["O", 0.9675, 0.9942, 0.9622], ["O", 0.3349, 0.42, 0.818], ["O", 0.8482, 0.6774, 0.9633], ["Si", 0.3341, 0.8438, 0.9533], ["O", 0.4835, 0.7271, 0.7117], ["Si", 0.8642, 0.1732, 0.9019], ["O", 0.0957, 0.1609, 0.6871], ["Si", 0.0779, 0.6105, 0.8914], ["N", 0.3386, 0.9073, 0.9197], ["O", 0.649, 0.2917, 0.9637], ["Si", 0.161, 0.32, 0.8233], ["N", 0.9744, 0.8968, 0.6963], ["Ti", 0.1712, 0.0583, 0.6729], ["O", 0.3971, 0.2588, 0.8647], ["O", 0.3908, 0.494, 0.6754], ["Si", 0.1632, 0.3893, 0.9249], ["Si", 0.2431, 0.826, 0.7695], ["O", 0.1262, 0.1937, 0.846], ["O", 0.7876, 0.2549, 0.9168], ["Si", 0.4757, 0.1705, 0.8737], ["Si", 0.567, 0.4403, 0.7552], ["O", 0.5329, 0.2276, 0.9079], ["O", 0.8773, 0.2218, 0.8672], ["N", 0.8349, 0.2058, 0.6403], ["N", 0.5433, 0.048, 0.7362], ["N", 0.2584, 0.7319, 0.7411], ["Ti", 0.2285, 0.0037, 0.9346], ["N", 0.5001, 0.4956, 0.9609], ["O", 0.6137, 0.207, 0.8531], ["N", 0.7118, 0.6224, 0.6868], ["O", 0.1993, 0.8408, 0.6395], ["N", 0.342, 0.6834, 0.6402], ["Si", 0.0303, 0.4857, 0.7101], ["Si", 0.3455, 0.8393, 0.6509], ["O", 0.8986, 0.6272, 0.8048], ["O", 0.9252, 0.8004, 0.7533], ["O", 0.4829, 0.9804, 0.6367], ["O", 0.0437, 0.1549, 0.74], ["Ti", 0.5245, 0.5851, 0.7025], ["Si", 0.9439, 0.3742, 0.849], ["N", 0.5423, 0.7199, 0.8209], ["O", 0.1046, 0.424, 0.8371], ["N", 0.1778, 0.8423, 0.964]]}, "structure_after_r2scan": {"lattice_angstrom": [[9.228, 5.328, 0.0], [-9.228, 5.328, 0.0], [0.0, 0.0, 45.443]], "sites_fractional": [["Si", 0.0028, 0.504, 0.6011], ["Si", 0.1729, 0.8347, 0.603], ["Si", 0.0035, 0.0003, 0.6037], ["Si", 0.1667, 0.339, 0.6042], ["Si", 0.3397, 0.6679, 0.6023], ["Si", 0.3301, 0.1656, 0.605], ["Si", 0.5121, 0.5022, 0.6023], ["Si", 0.6732, 0.8346, 0.6039], ["Si", 0.5007, 0.9994, 0.6014], ["Si", 0.6712, 0.3371, 0.6053], ["Si", 0.8404, 0.6716, 0.6012], ["Si", 0.8321, 0.1698, 0.6032], ["C", 0.1719, 0.669, 0.5888], ["C", 0.3348, 0.0025, 0.5892], ["C", 0.1668, 0.1704, 0.5907], ["C", 0.3397, 0.5004, 0.5907], ["C", 0.5056, 0.8345, 0.589], ["C", 0.5009, 0.3299, 0.5904], ["C", 0.672, 0.6707, 0.588], ["C", 0.8373, 0.0034, 0.5904], ["C", 0.6659, 0.1684, 0.59], ["C", 0.8346, 0.5012, 0.5887], ["C", 0.0079, 0.8373, 0.5891], ["C", 0.0009, 0.3346, 0.5884], ["Si", 0.1675, 0.6674, 0.5473], ["Si", 0.3332, 0.0007, 0.5477], ["Si", 0.1663, 0.1675, 0.5483], ["Si", 0.3344, 0.4997, 0.548], ["Si", 0.5013, 0.8331, 0.5475], ["Si", 0.5001, 0.3318, 0.5482], ["Si", 0.6673, 0.6676, 0.5472], ["Si", 0.8341, 0.0007, 0.5481], ["Si", 0.6663, 0.1675, 0.5478], ["Si", 0.8327, 0.4995, 0.5474], ["Si", 0.0018, 0.8341, 0.5475], ["Si", 0.0, 0.3328, 0.5474], ["C", 0.1667, 0.5, 0.5339], ["C", 0.3333, 0.8333, 0.5339], ["C", 0.1667, 1.0, 0.5339], ["C", 0.3333, 0.3333, 0.5339], ["C", 0.5, 0.6667, 0.5339], ["C", 0.5, 0.1667, 0.5339], ["C", 0.6667, 0.5, 0.5339], ["C", 0.8333, 0.8333, 0.5339], ["C", 0.6667, 1.0, 0.5339], ["C", 0.8333, 0.3333, 0.5339], ["C", 0.0, 0.6667, 0.5339], ["C", 0.0, 0.1667, 0.5339], ["Si", 0.1667, 0.5, 0.4922], ["Si", 0.3333, 0.8333, 0.4922], ["Si", 0.1667, 1.0, 0.4922], ["Si", 0.3333, 0.3333, 0.4922], ["Si", 0.5, 0.6667, 0.4922], ["Si", 0.5, 0.1667, 0.4922], ["Si", 0.6667, 0.5, 0.4922], ["Si", 0.8333, 0.8333, 0.4922], ["Si", 0.6667, 1.0, 0.4922], ["Si", 0.8333, 0.3333, 0.4922], ["Si", 0.0, 0.6667, 0.4922], ["Si", 0.0, 0.1667, 0.4922], ["C", 0.1667, 0.6667, 0.4784], ["C", 0.3333, 0.0, 0.4784], ["C", 0.1667, 0.1667, 0.4784], ["C", 0.3333, 0.5, 0.4784], ["C", 0.5, 0.8333, 0.4784], ["C", 0.5, 0.3333, 0.4784], ["C", 0.6667, 0.6667, 0.4784], ["C", 0.8333, 0.0, 0.4784], ["C", 0.6667, 0.1667, 0.4784], ["C", 0.8333, 0.5, 0.4784], ["C", 0.0, 0.8333, 0.4784], ["C", 0.0, 0.3333, 0.4784], ["Si", 0.1667, 0.6667, 0.4368], ["Si", 0.3333, 0.0, 0.4368], ["Si", 0.1667, 0.1667, 0.4368], ["Si", 0.3333, 0.5, 0.4368], ["Si", 0.5, 0.8333, 0.4368], ["Si", 0.5, 0.3333, 0.4368], ["Si", 0.6667, 0.6667, 0.4368], ["Si", 0.8333, 0.0, 0.4368], ["Si", 0.6667, 0.1667, 0.4368], ["Si", 0.8333, 0.5, 0.4368], ["Si", 0.0, 0.8333, 0.4368], ["Si", 0.0, 0.3333, 0.4368], ["C", 1.0, 0.5, 0.4231], ["C", 0.1667, 0.8333, 0.4231], ["C", 0.0, 0.0, 0.4231], ["C", 0.1667, 0.3333, 0.4231], ["C", 0.3333, 0.6667, 0.4231], ["C", 0.3333, 0.1667, 0.4231], ["C", 0.5, 0.5, 0.4231], ["C", 0.6667, 0.8333, 0.4231], ["C", 0.5, 1.0, 0.4231], ["C", 0.6667, 0.3333, 0.4231], ["C", 0.8333, 0.6667, 0.4231], ["C", 0.8333, 0.1667, 0.4231], ["Si", 1.0, 0.5, 0.3814], ["Si", 0.1667, 0.8333, 0.3814], ["Si", 0.0, 0.0, 0.3814], ["Si", 0.1667, 0.3333, 0.3814], ["Si", 0.3333, 0.6667, 0.3814], ["Si", 0.3333, 0.1667, 0.3814], ["Si", 0.5, 0.5, 0.3814], ["Si", 0.6667, 0.8333, 0.3814], ["Si", 0.5, 1.0, 0.3814], ["Si", 0.6667, 0.3333, 0.3814], ["Si", 0.8333, 0.6667, 0.3814], ["Si", 0.8333, 0.1667, 0.3814], ["C", 0.1667, 0.6667, 0.3675], ["C", 0.3333, 0.0, 0.3675], ["C", 0.1667, 0.1667, 0.3675], ["C", 0.3333, 0.5, 0.3675], ["C", 0.5, 0.8333, 0.3675], ["C", 0.5, 0.3333, 0.3675], ["C", 0.6667, 0.6667, 0.3675], ["C", 0.8333, 0.0, 0.3675], ["C", 0.6667, 0.1667, 0.3675], ["C", 0.8333, 0.5, 0.3675], ["C", 0.0, 0.8333, 0.3675], ["C", 0.0, 0.3333, 0.3675], ["H", 0.1667, 0.6667, 0.344], ["H", 0.3333, 0.0, 0.344], ["H", 0.1667, 0.1667, 0.344], ["H", 0.3333, 0.5, 0.344], ["H", 0.5, 0.8333, 0.344], ["H", 0.5, 0.3333, 0.344], ["H", 0.6667, 0.6667, 0.344], ["H", 0.8333, 0.0, 0.344], ["H", 0.6667, 0.1667, 0.344], ["H", 0.8333, 0.5, 0.344], ["H", 0.0, 0.8333, 0.344], ["H", 0.0, 0.3333, 0.344], ["Si", 0.9909, 0.4994, 0.9988], ["Si", 0.1649, 0.8346, 0.0007], ["Si", 0.9927, 0.9975, 0.9994], ["Si", 0.1633, 0.3379, 0.9971], ["Si", 0.3301, 0.6652, 0.0005], ["Si", 0.3298, 0.163, 0.9989], ["Si", 0.4978, 0.4972, 0.9986], ["Si", 0.663, 0.8306, 0.0017], ["Si", 0.4964, 0.9955, 0.0026], ["Si", 0.6592, 0.3229, 0.9997], ["Si", 0.8314, 0.6661, 0.9997], ["Si", 0.8293, 0.1604, 0.0009], ["C", 0.1608, 0.6628, 0.0136], ["C", 0.3313, 0.0004, 0.0152], ["C", 0.1623, 0.1677, 0.0112], ["C", 0.3305, 0.4984, 0.0127], ["C", 0.4967, 0.8287, 0.0153], ["C", 0.4965, 0.3296, 0.013], ["C", 0.6647, 0.6642, 0.0133], ["C", 0.8304, 0.9971, 0.0155], ["C", 0.6648, 0.1626, 0.0145], ["C", 0.8253, 0.4958, 0.0133], ["C", 0.997, 0.8334, 0.0134], ["C", 0.9957, 0.3334, 0.0121], ["Si", 0.1653, 0.6655, 0.0551], ["Si", 0.3329, 0.0004, 0.0558], ["Si", 0.1658, 0.1671, 0.0542], ["Si", 0.3327, 0.4995, 0.0547], ["Si", 0.4994, 0.8321, 0.056], ["Si", 0.4994, 0.3325, 0.0548], ["Si", 0.6664, 0.6659, 0.0551], ["Si", 0.8331, 0.9994, 0.056], ["Si", 0.6664, 0.166, 0.0557], ["Si", 0.8315, 0.499, 0.055], ["Si", 0.9995, 0.8337, 0.0551], ["Si", 0.9996, 0.3338, 0.0546], ["C", 0.1667, 0.5, 0.0691], ["C", 0.3333, 0.8333, 0.0691], ["C", 0.1667, 1.0, 0.0691], ["C", 0.3333, 0.3333, 0.0691], ["C", 0.5, 0.6667, 0.0691], ["C", 0.5, 0.1667, 0.0691], ["C", 0.6667, 0.5, 0.0691], ["C", 0.8333, 0.8333, 0.0691], ["C", 0.6667, 1.0, 0.0691], ["C", 0.8333, 0.3333, 0.0691], ["C", 0.0, 0.6667, 0.0691], ["C", 0.0, 0.1667, 0.0691], ["Si", 0.1667, 0.5, 0.1108], ["Si", 0.3333, 0.8333, 0.1108], ["Si", 0.1667, 1.0, 0.1108], ["Si", 0.3333, 0.3333, 0.1108], ["Si", 0.5, 0.6667, 0.1108], ["Si", 0.5, 0.1667, 0.1108], ["Si", 0.6667, 0.5, 0.1108], ["Si", 0.8333, 0.8333, 0.1108], ["Si", 0.6667, 1.0, 0.1108], ["Si", 0.8333, 0.3333, 0.1108], ["Si", 0.0, 0.6667, 0.1108], ["Si", 0.0, 0.1667, 0.1108], ["C", 0.1667, 0.6667, 0.1247], ["C", 0.3333, 0.0, 0.1247], ["C", 0.1667, 0.1667, 0.1247], ["C", 0.3333, 0.5, 0.1247], ["C", 0.5, 0.8333, 0.1247], ["C", 0.5, 0.3333, 0.1247], ["C", 0.6667, 0.6667, 0.1247], ["C", 0.8333, 0.0, 0.1247], ["C", 0.6667, 0.1667, 0.1247], ["C", 0.8333, 0.5, 0.1247], ["C", 0.0, 0.8333, 0.1247], ["C", 0.0, 0.3333, 0.1247], ["Si", 0.1667, 0.6667, 0.1662], ["Si", 0.3333, 0.0, 0.1662], ["Si", 0.1667, 0.1667, 0.1662], ["Si", 0.3333, 0.5, 0.1662], ["Si", 0.5, 0.8333, 0.1662], ["Si", 0.5, 0.3333, 0.1662], ["Si", 0.6667, 0.6667, 0.1662], ["Si", 0.8333, 0.0, 0.1662], ["Si", 0.6667, 0.1667, 0.1662], ["Si", 0.8333, 0.5, 0.1662], ["Si", 0.0, 0.8333, 0.1662], ["Si", 0.0, 0.3333, 0.1662], ["C", 1.0, 0.5, 0.18], ["C", 0.1667, 0.8333, 0.18], ["C", 0.0, 0.0, 0.18], ["C", 0.1667, 0.3333, 0.18], ["C", 0.3333, 0.6667, 0.18], ["C", 0.3333, 0.1667, 0.18], ["C", 0.5, 0.5, 0.18], ["C", 0.6667, 0.8333, 0.18], ["C", 0.5, 1.0, 0.18], ["C", 0.6667, 0.3333, 0.18], ["C", 0.8333, 0.6667, 0.18], ["C", 0.8333, 0.1667, 0.18], ["Si", 1.0, 0.5, 0.2216], ["Si", 0.1667, 0.8333, 0.2216], ["Si", 0.0, 0.0, 0.2216], ["Si", 0.1667, 0.3333, 0.2216], ["Si", 0.3333, 0.6667, 0.2216], ["Si", 0.3333, 0.1667, 0.2216], ["Si", 0.5, 0.5, 0.2216], ["Si", 0.6667, 0.8333, 0.2216], ["Si", 0.5, 1.0, 0.2216], ["Si", 0.6667, 0.3333, 0.2216], ["Si", 0.8333, 0.6667, 0.2216], ["Si", 0.8333, 0.1667, 0.2216], ["C", 0.1667, 0.6667, 0.2355], ["C", 0.3333, 0.0, 0.2355], ["C", 0.1667, 0.1667, 0.2355], ["C", 0.3333, 0.5, 0.2355], ["C", 0.5, 0.8333, 0.2355], ["C", 0.5, 0.3333, 0.2355], ["C", 0.6667, 0.6667, 0.2355], ["C", 0.8333, 0.0, 0.2355], ["C", 0.6667, 0.1667, 0.2355], ["C", 0.8333, 0.5, 0.2355], ["C", 0.0, 0.8333, 0.2355], ["C", 0.0, 0.3333, 0.2355], ["H", 0.1667, 0.6667, 0.2591], ["H", 0.3333, 0.0, 0.2591], ["H", 0.1667, 0.1667, 0.2591], ["H", 0.3333, 0.5, 0.2591], ["H", 0.5, 0.8333, 0.2591], ["H", 0.5, 0.3333, 0.2591], ["H", 0.6667, 0.6667, 0.2591], ["H", 0.8333, 0.0, 0.2591], ["H", 0.6667, 0.1667, 0.2591], ["H", 0.8333, 0.5, 0.2591], ["H", 0.0, 0.8333, 0.2591], ["H", 0.0, 0.3333, 0.2591], ["N", 0.8418, 0.6738, 0.6388], ["O", 0.8254, 0.1666, 0.7594], ["O", 0.0069, 0.6635, 0.9145], ["O", 0.3291, 0.0636, 0.6978], ["O", 0.3799, 0.8615, 0.6879], ["O", 0.0783, 0.262, 0.7914], ["O", 0.3733, 0.9851, 0.8661], ["O", 0.8251, 0.1329, 0.9651], ["O", 0.517, 0.8481, 0.8814], ["Ti", 0.5101, 0.4919, 0.9242], ["Si", 0.6754, 0.2916, 0.9293], ["O", 0.0027, 0.9767, 0.6401], ["Ti", 0.8005, 0.6657, 0.7814], ["O", 0.1149, 0.4908, 0.9108], ["N", 0.7821, 0.9827, 0.7133], ["Si", 0.8135, 0.9855, 0.9509], ["O", 0.3254, 0.1525, 0.9631], ["Si", 0.651, 0.8329, 0.8947], ["Si", 0.2715, 0.5197, 0.6619], ["O", 0.4835, 0.973, 0.9672], ["N", 0.2997, 0.98, 0.7735], ["O", 0.4649, 0.4365, 0.73], ["Si", 0.7029, 0.017, 0.7423], ["Si", 0.199, 0.5682, 0.765], ["Si", 0.4683, 0.0447, 0.7042], ["O", 0.7092, 0.0242, 0.8217], ["N", 0.6908, 0.3615, 0.6451], ["N", 0.8201, 0.3416, 0.822], ["O", 0.7408, 0.8188, 0.8661], ["Si", 0.3328, 0.712, 0.71], ["O", 0.5115, 0.2579, 0.7574], ["Si", 0.6779, 0.1646, 0.8236], ["N", 0.1776, 0.0523, 0.9037], ["O", 0.6486, 0.8912, 0.7694], ["Si", 0.4469, 0.5517, 0.8006], ["O", 0.7412, 0.4674, 0.9239], ["O", 0.1586, 0.3648, 0.9614], ["N", 0.9127, 0.3465, 0.686], ["Si", 0.9588, 0.0357, 0.7123], ["N", 0.7758, 0.987, 0.9136], ["O", 0.5964, 0.6836, 0.9116], ["N", 0.1522, 0.3677, 0.6423], ["Si", 0.745, 0.2563, 0.6656], ["O", 0.9864, 0.601, 0.7135], ["O", 0.0305, 0.223, 0.9133], ["Si", 0.4751, 0.0958, 0.7672], ["N", 0.3119, 0.3889, 0.9094], ["O", 0.552, 0.5059, 0.6369], ["N", 0.9473, 0.5108, 0.8638], ["Si", 0.0021, 0.2439, 0.7599], ["O", 0.6062, 0.1436, 0.6839], ["Si", 0.3668, 0.854, 0.8853], ["O", 0.7954, 0.8155, 0.8091], ["O", 0.3329, 0.6862, 0.9642], ["Si", 0.6677, 0.8745, 0.8044], ["O", 0.7233, 0.5721, 0.8447], ["Ti", 0.2333, 0.2146, 0.8833], ["Ti", 0.8823, 0.6889, 0.7182], ["Si", 0.6962, 0.5241, 0.6541], ["O", 0.9639, 0.5033, 0.9625], ["N", 0.5822, 0.5329, 0.7843], ["O", 0.2236, 0.7074, 0.8741], ["O", 0.7397, 0.5282, 0.7452], ["Si", 0.9896, 0.3513, 0.652], ["O", 0.3385, 0.5611, 0.7758], ["Si", 0.696, 0.7093, 0.8394], ["O", 0.0046, 0.4998, 0.6369], ["O", 0.677, 0.8449, 0.9657], ["N", 0.1993, 0.5637, 0.6917], ["N", 0.0676, 0.4217, 0.7453], ["Si", 0.8386, 0.5099, 0.8354], ["O", 0.3007, 0.1484, 0.6407], ["Si", 0.8976, 0.5828, 0.9418], ["O", 0.6961, 0.8373, 0.6399], ["Ti", 0.8369, 0.8213, 0.6617], ["O", 0.1621, 0.6637, 0.7895], ["O", 0.5675, 0.1223, 0.7966], ["O", 0.9626, 0.9894, 0.9629], ["O", 0.337, 0.4083, 0.8186], ["O", 0.8474, 0.6703, 0.9633], ["Si", 0.3358, 0.8335, 0.9531], ["O", 0.4838, 0.7141, 0.7126], ["Si", 0.8659, 0.1665, 0.9025], ["O", 0.0964, 0.1506, 0.6881], ["Si", 0.077, 0.5972, 0.8916], ["N", 0.3419, 0.8909, 0.9192], ["O", 0.6483, 0.2849, 0.9642], ["Si", 0.1626, 0.3067, 0.8236], ["N", 0.9719, 0.8862, 0.6967], ["Ti", 0.1746, 0.054, 0.6726], ["O", 0.4104, 0.255, 0.8661], ["O", 0.3858, 0.4797, 0.6759], ["Si", 0.1641, 0.3792, 0.9256], ["Si", 0.2412, 0.8121, 0.7699], ["O", 0.1304, 0.1821, 0.8465], ["O", 0.7943, 0.2546, 0.9171], ["Si", 0.4768, 0.1545, 0.8742], ["Si", 0.5678, 0.427, 0.7554], ["O", 0.5297, 0.2015, 0.9093], ["O", 0.8809, 0.2105, 0.8677], ["N", 0.8331, 0.2008, 0.6405], ["N", 0.542, 0.0354, 0.7371], ["N", 0.2627, 0.721, 0.7417], ["Ti", 0.2515, 0.0073, 0.9347], ["N", 0.4999, 0.4929, 0.9615], ["O", 0.6153, 0.1824, 0.8547], ["N", 0.7107, 0.6118, 0.6875], ["O", 0.2008, 0.837, 0.6403], ["N", 0.3428, 0.6775, 0.6409], ["Si", 0.0314, 0.4747, 0.7105], ["Si", 0.3467, 0.8336, 0.6513], ["O", 0.8967, 0.6112, 0.8051], ["O", 0.9244, 0.7855, 0.7532], ["O", 0.4836, 0.9757, 0.6374], ["O", 0.0416, 0.1374, 0.7411], ["Ti", 0.5218, 0.5706, 0.7026], ["Si", 0.9446, 0.3605, 0.849], ["N", 0.5444, 0.7069, 0.8214], ["O", 0.1053, 0.4106, 0.8372], ["N", 0.1842, 0.8417, 0.9637]]}, "definitions": "The barrier for holes is the channel's valence edge less the insulator's, and that for electrons is the insulator's conduction edge less the channel's. By our own rule, the glass's valence edge passes over one filled level for every 20 anions, which in oxides usually puts it 0.2 to 0.7 eV under the highest, and with nitrogen can put it further. Its conduction edge passes over up to as many empty levels that are spread over fewer than ten atoms.", "run_times": ["r²SCAN and HSE06 on the channel's crystal (8 atoms): 8 s on 16 vCPUs (Intel Xeon).", "melt, quench and vibrations of the glass with PET-MAD, 6 runs (123 atoms): 1,747 to 1,955 s each on 4 vCPUs (AMD EPYC).", "r²SCAN relaxation of the glass in the DFT code, 6 runs (123 atoms): 165 to 798 s each on 16 vCPUs (Intel Xeon).", "levels of the glass in the DFT code, once with HSE06 and twice with dielectric-dependent PBE0, 6 runs (123 atoms): 426 to 1,666 s each on 16 vCPUs (Intel Xeon).", "melt and quench of the insulator on the channel with PET-MAD, 10 runs (288 atoms): 859 to 1,303 s each on 16 vCPUs (AMD EPYC, Intel Xeon).", "r²SCAN relaxation of the stack in the DFT code, 10 runs (384 atoms): 230 to 464 s each on 16 vCPUs (Intel Xeon)."]}